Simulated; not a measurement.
{"formula": "Hf3Sn2S8", "space_group": "C2/m", "property": "surface energy and band edges", "of": {"face": "(1 0 0)", "termination": "Sn, with 4 S at 1.40 Å beneath it as cut"}, "method": {"name": "r²SCAN on a slab, with HSE06 for the band edges that are marked so", "program": "dft", "known_error": "In our tests on ten faces, ionisation energies were on average 0.4 eV off in HSE06 and 0.8 in r²SCAN, and up to 1.1 and 1.7 too low (MgO), and seven faces' affinities 0.3 and 0.4 eV off on average, and up to 0.9 and 1.2; the surface energy is untested."}, "notes": ["Layers, chains or molecules can stay where the learned potential left them, with forces under the limit, so the outer atoms' moves are unsure.", "The cut breaks only long contacts, 12.6 Sn–S (3.23 to 3.31 Å) per nm², for the two new faces together.", "The slab is bare and stoichiometric. A learned potential (PET-OMat) chose its cut and starting positions, from which r²SCAN relaxed it, with its middle held. A reconstruction may have been missed.", "The values leave out spin–orbit coupling."], "caution": "Some of these results are doubtful; see the notes after them.", "values": {"surface_energy_J_per_m2": 0.075, "ionisation_energy_eV": 5.03, "electron_affinity_eV": 4.15, "ionisation_energy_hse06_eV": 5.21, "electron_affinity_hse06_eV": 3.94, "gap_at_face_eV": 0.88, "tensile_surface_stress_averaged_over_directions_N_per_m": 0.1, "outer_atoms_move_out_from_slab_middle_A": {"Sn": -0.18}}, "structure": {"cell": {"a": 14.277, "b": 7.403, "c": 6.442, "beta": 108.07}, "sites": [["Hf", "2a", 0, 0, 0], ["Hf", "4h", 0, 0.2565, 0.5], ["Sn", "4i", 0.2902, 0, 0.8552], ["S", "4i", 0.1021, 0, 0.3994], ["S", "4i", 0.3886, 0, 0.5552], ["S", "8j", 0.1069, 0.2353, 0.8976]], "relaxed_in": "r²SCAN", "starting_structure": "a calculated one from the Alexandria database", "slab": {"atoms": 39, "thickness_A": 20.4, "surface_cell": {"a": 6.44, "b": 7.4, "gamma": 90.0}}}, "ground_state": {"method": "r²SCAN", "program": "dft", "energy_above_hull_meV_per_atom": 64, "magnetic_order": "none"}, "notes_on_the_results": {"notes": ["The face is weakly bound and r²SCAN lacks long-range dispersion forces, so its surface energy may be too low.", "Another cut of this face gives 0.12 J/m².", "The remaining notes are on the crystal's structure and ground state.", "At its size, the gap in r²SCAN is typically 20 to 40% too narrow, by our tests, and can be under half the real one."]}, "run_times": {"this_property": ["The learned potential PET-OMat, first guess at the structure, which DFT may not use (13 atoms): 9 s on 4 vCPUs (AMD EPYC).", "The learned potential PET-OMat, screening and relaxations of candidate slabs, 3 runs (at most 128 atoms): from 70 s (1 face) to 6.5 min (15 faces) on 16 vCPUs (AMD EPYC), summing to 9.5 min.", "r²SCAN relaxation in a fixed cell, 7 runs (cell with vacuum): from 29 s (26 atoms, 12 k-points, 8 steps) to 1.9 min (39 atoms, 8 k-points, 9 steps) on 16 vCPUs, summing to 6.5 min.", "r²SCAN single point, 8 runs (cell with vacuum): from 13 s (26 atoms, 20 k-points) to 87 s (65 atoms, 12 k-points) on 16 vCPUs, summing to 3.8 min.", "r²SCAN single point, 5 runs: from 27 s (13 atoms, 135 k-points) to 52 s (13 atoms, 108 k-points) on 4 vCPUs (Intel Xeon), summing to 2.8 min.", "r²SCAN single point with band energies, 3 runs (cell with vacuum): from 30 s (39 atoms, 20 k-points, bands at 16 k-points) to 62 s (65 atoms, 12 k-points, bands at 17 k-points) on 16 vCPUs, summing to 2.2 min.", "r²SCAN single point with band energies, 2 runs (13 atoms, bands at 1 k-point): 8 s (48 k-points) and 21 s (60 k-points) on 4 vCPUs.", "HSE06 single point with band energies (13 atoms, 48 k-points, bands at 1 k-point): 16 s on 16 vCPUs (AMD EPYC).", "HSE06 single point, 3 runs (cell with vacuum): from 45 s (26 atoms, 9 k-points) to 2.0 min (39 atoms, 4 k-points) on 16 vCPUs, summing to 4.2 min.", "Together these used 7.3 vCPU-hours.", "These runs were for 4 cuts of its faces together."]}}